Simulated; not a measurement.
{"material": "amorphous Hf₆₂La₃₈ oxynitride with 47% N", "nominal_atomic_percent": {"Hf": 25.15, "La": 15.41, "N": 27.94, "O": 31.5}, "how_its_cells_were_made": "The learned potential PET-MAD-S 1.6 cooled 6 melts of about 99 atoms (starting temperature 4500 K) at 98 to 300 K/ps, with its pressure corrected to DFT's, to 45% of their starting temperature, and then to 300 K in a few ps. VASP, in r²SCAN+rVV10 without spin, then relaxed each glass's atoms and volume at 0 K. Springs kept the hot anions from pairing. So fast a quench leaves more disorder than a real glass has, and the composition may really crystallise or unmix.", "cell": "Number 6 of 6. One cell's values scatter about the glass's.", "atoms_in_the_cell": {"Hf": 24, "La": 15, "N": 27, "O": 30}, "structure": {"method": "A learned potential's quench, last relaxed in r²SCAN+rVV10 by our DFT code.", "cubic_cell_side_angstrom": 11.324, "positions_angstrom": {"Hf": [[4.89, 2.89, 0.28], [5.35, 5.66, 9.42], [8.54, 0.63, 8.16], [9.17, 8.91, 6.38], [7.5, 3.38, 2.12], [0.02, 6.42, 6.65], [7.85, 2.87, 10.33], [10.55, 3.36, 2.13], [6.61, 2.74, 7.1], [4.32, 8.49, 1.08], [5.92, 5.9, 1.03], [10.48, 3.17, 7.72], [0.94, 9.41, 1.29], [3.27, 5.94, 6.46], [3.14, 10.94, 9.77], [3.43, 0.84, 6.51], [11.23, 1.3, 10.13], [3.45, 10.71, 3.73], [5.84, 0.2, 1.21], [1.72, 1.49, 1.49], [9.35, 0.63, 1.18], [1.08, 9.44, 6.84], [8.85, 2.93, 4.79], [1.21, 3.81, 4.9]], "La": [[8.23, 8.8, 1.51], [8.12, 5.61, 7.7], [10.28, 9.4, 9.73], [6.56, 8.96, 9.66], [7.06, 6.4, 4.47], [10.57, 5.74, 10.67], [2.46, 3.68, 8.91], [10.3, 6.53, 3.15], [2.31, 7.71, 9.62], [2.61, 7.31, 3.81], [2.25, 5.0, 1.17], [4.43, 2.96, 3.72], [0.22, 0.64, 4.53], [5.38, 8.88, 6.47], [6.99, 0.14, 4.44]], "N": [[9.0, 4.41, 3.29], [9.15, 0.78, 10.34], [1.04, 2.9, 3.07], [6.7, 4.64, 10.71], [5.06, 7.18, 10.83], [11.22, 5.22, 1.44], [10.73, 3.05, 5.69], [4.86, 0.64, 2.9], [8.63, 3.37, 8.43], [2.84, 9.37, 0.06], [3.25, 2.85, 1.39], [8.32, 9.92, 8.0], [4.06, 8.98, 3.09], [5.61, 4.13, 1.98], [9.47, 1.64, 3.15], [10.32, 10.17, 1.0], [2.19, 10.69, 5.59], [11.11, 1.85, 0.79], [1.53, 9.98, 8.74], [7.31, 6.76, 2.2], [2.02, 7.53, 6.5], [7.4, 8.79, 5.18], [1.69, 11.11, 2.61], [8.06, 1.41, 6.24], [6.86, 1.92, 0.69], [0.82, 7.97, 2.61], [10.79, 8.14, 7.62]], "O": [[3.57, 5.91, 8.4], [3.12, 1.27, 8.42], [3.08, 4.84, 4.66], [3.97, 6.55, 1.84], [10.62, 10.08, 5.68], [5.84, 4.41, 7.89], [1.72, 0.75, 10.82], [10.51, 5.28, 8.06], [10.58, 1.11, 8.07], [6.01, 9.57, 0.6], [0.27, 3.13, 9.46], [1.57, 4.71, 6.93], [4.97, 2.18, 6.1], [6.88, 2.51, 3.82], [4.53, 0.82, 11.07], [6.39, 7.12, 8.27], [4.88, 6.79, 5.57], [9.04, 3.52, 0.53], [8.59, 8.05, 10.66], [9.4, 6.77, 5.77], [0.49, 5.78, 4.69], [6.78, 1.58, 8.81], [7.56, 4.26, 5.88], [2.29, 2.14, 5.53], [4.03, 4.26, 10.44], [7.66, 10.97, 2.11], [0.35, 7.97, 10.94], [4.52, 9.83, 8.71], [4.84, 10.9, 5.51], [1.5, 5.47, 10.31]]}}, "density": {"method": "The volume that VASP's r²SCAN+rVV10 gave after the learned potential's quench.", "known_error": "It was 4% from the measured density (root mean square) in 45 oxide glasses and dense films.", "g_per_cm3": 8.26}, "thermal_conductivity": {"method": "Calculated by the harmonic theory of Allen and Feldman, in r²SCAN+rVV10 without spin, by our plane-wave PAW DFT code. That relaxed the cell's atoms again at its volume, to 0.003 eV/Å, and found its force constants by perturbation theory, at 500 eV and Γ. They were interpolated to 4×4×4 wavevectors, with the long-ranged forces of the Born charges. A mode's diffusivity sums its couplings to the others by the heat flux, and we gave that sum's delta function a Gaussian's standard deviation of 0.98 meV, which is four spacings of the lower half of the modes. The modes have Bose–Einstein statistics, and the structure is frozen at every temperature. Anharmonicity, the long free paths of sound waves, any electrons' heat and a film's interfaces are left out.", "known_error": "It usually reads low, and it failed its check on films. For about 55 bulk oxide glasses at room temperature, it gave a median 0.8 of the measured value, and 0.65 to 1.1 for eight in ten. About a quarter of those were measured as diffusivities, which we multiplied by our own heat capacities. For 19 oxide and nitride films the median was 0.8 too, but that range was 0.5 to 1.6, and it predicted the changes between one laboratory's films no better than assuming none. In–Zn and In–Ga–Zn oxides read 0.45 to 0.75, and no oxide of Hf or Zr could be checked. Other temperatures are nearly unchecked, and the cold values can be much lower still, as Si₃N₄'s was at 100 K.", "at_300_k_w_per_m_k": 0.751, "along_x_y_and_z_at_300_k_w_per_m_k": [0.739, 0.79, 0.723], "by_temperature_w_per_m_k": {"100 K": 0.406, "150 K": 0.536, "200 K": 0.633, "250 K": 0.702, "300 K": 0.751, "400 K": 0.811, "500 K": 0.845, "600 K": 0.865}}, "dielectric_response": {"method": "Perturbation theory in r²SCAN+rVV10 by our DFT code, on a shifted 2×2×2 mesh, with the ions' part from the harmonic modes at Γ. One soft mode can dominate that part in a cell.", "known_error": "These weren't themselves checked against measurements. In 356 oxide cells both constants were a median 2% above those of a method in VASP, whose static constant erred by about 25% against measured oxides. That one was 1.6 to 1.8 times too high for five of nine films with much La or Zr, and only 0.4 to 0.6 of the four highest measured constants, those of Nb₂O₅, SrTa₂O₆, LaLuO₃ and a bismuth borate.", "electronic_dielectric_constant": 5.72, "static_dielectric_constant": 25.0, "mean_born_charges_e": {"Hf": 4.61, "La": 4.16, "N": -3.36, "O": -2.75}}, "notes_on_the_results": {"remarks": ["1 of the 6 melts showed Bragg peaks at first, and ended amorphous only when cooled again, faster."]}, "run_times": ["r²SCAN+rVV10 relaxation, perturbation theory with a field and Allen–Feldman sums in our DFT code (96 atoms): 975 s on 16 vCPUs (AMD EPYC)."]}